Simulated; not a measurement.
{"formula": "Ba6SnNb4O18", "space_group": "R-3m", "property": "band gap under pressure", "method": {"name": "r²SCAN, from cells of slightly less and more volume with the shape and atoms relaxed, at 0 K", "program": "dft", "known_error": "In our tests of r²SCAN on nine mostly stiff crystals without moments, the gap's dE/d ln V was on average 1.0 eV from the measured one and its dE/dP 7 meV per GPa, though a soft crystal's error per GPa can be many times that."}, "notes": ["The slopes leave out spin–orbit coupling, which can change them.", "The remaining notes are on the crystal's structure and ground state.", "In a wide-gap oxide of Ti, V, Nb, Ta, Mo or W, the gap in r²SCAN is typically 0 to 15% below the measured edge of absorption, by our tests."], "caution": "Some of these results are doubtful; see the notes after them.", "structure": {"cell": {"a": 5.816, "c": 42.607}, "sites": [["Ba", "6c", 0, 0, 0.086], ["Ba", "6c", 0, 0, 0.1864], ["Ba", "6c", 0, 0, 0.3614], ["Sn", "3a", 0, 0, 0], ["Nb", "6c", 0, 0, 0.2762], ["Nb", "6c", 0, 0, 0.4492], ["O", "18h", 0.1635, 0.8365, 0.6944], ["O", "18h", 0.1636, 0.8364, 0.2521], ["O", "18h", 0.1634, 0.8366, 0.5313]], "relaxed_in": "r²SCAN", "starting_structure": "a calculated one from the Materials Cloud three-dimensional crystals database, as copied in the data set Massive Atomic Diversity"}, "values": {"gap_slope_with_pressure_meV_per_GPa": null, "gap_slope_with_log_volume_eV": null, "least_direct_gap_slope_with_log_volume_eV": null, "hydrostatic_bulk_modulus_GPa": 126}, "ground_state": {"method": "r²SCAN", "program": "dft", "energy_above_hull_meV_per_atom": 0, "band_gap_eV": 3.77, "band_gap_with_spin_orbit_eV": 3.75, "magnetic_order": "none"}, "notes_on_the_results": {"notes": ["With 2% less and more volume (steps of 0.02 in ln V), and the shape and atoms relaxed, the pressure changes by +2.65 and −2.40 GPa, which is a bulk modulus of 126 GPa. Each 1% of volume changes a by 0.29% and c by 0.42%.", "The r²SCAN gap changes by +34 meV when squeezed and by −48 meV when stretched. Those make no single slope. The squeezed side alone gives a dE/d ln V of −1.72 eV and the stretched side −2.38, and neither counts as a result.", "The least direct gap changes by +34 meV when squeezed and by −48 meV when stretched. Those make no single slope. The squeezed side alone gives a dE/d ln V of −1.72 eV and the stretched side −2.38, and neither counts as a result."]}, "run_times": {"this_property": ["r²SCAN relaxation in a fixed cell, 5 runs (29 atoms, 100 k-points): from 13 s (6 steps) to 28 s (7 steps) on 16 vCPUs (AMD EPYC), summing to 91 s.", "r²SCAN single point with band energies, 3 runs (29 atoms, bands at 16 k-points): from 5 s to 6 s (both of those: 32 k-points) on 16 vCPUs (AMD EPYC), summing to 16 s.", "Together these used 29 vCPU-minutes."]}}